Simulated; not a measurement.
{"formula": "Sr3Ni6As4P2", "space_group": "Immm", "property": "orbital make-up of the electronic states", "method": {"name": "r²SCAN, with Löwdin's projections of the states", "program": "our DFT code", "known_error": "In our tests on 61 crystals, our DFT code and VASP agreed within 0.05 eV on a centre and 1 point on a share nine times in ten, but another choice of orbitals often changes a share by 10 to 60% of itself, and typically moves a centre by 0.1 eV, or by 0.3 for an early metal's d and 0.7 for a metal's p."}, "notes": ["Our DFT code projects the states on free atoms' orbitals, made orthogonal by Löwdin's method, and our own script averages over energy, so counts and shares are approximate.", "A shell's centre is the mean energy of the middle 80% of its filled states, over all its element's atoms, and its marks are the means around their 10% and 90% points. Its count includes its share of the bonds, so a formally empty shell has one too.", "Energies are from the Fermi level, and states are counted down to −12 eV, or −17 for As 4s, As 4p and P 3p. A shell may have gaps between its marks, so its centre is a mean and needn't be a level. Weight in a distant band can pull a mark far out, and the centre too.", "Densities of states are of both spins, and are converged to about 5%, except beside narrow peaks and in dips. Those at the Fermi level are averaged over about 0.1 eV, so beside a steep edge they take in its tail.", "The rest of the states lies in shells that aren't named, such as most elements' outer s, or in no orbital, as between the atoms. Most metals' empty p shells aren't projected on, so their neighbours' counts and shares take in part of that weight.", "The empty d shell of Sr is projected on for the shares, and not for the counts.", "The d shell of Sr is wide enough to take in part of the neighbours' states, so its weight at the Fermi level can be too high."], "structure": {"cell": {"a": 4.011, "b": 10.703, "c": 12.126}, "sites": [["Sr", "2a", 0, 0, 0], ["Sr", "4i", 0, 0, 0.3181], ["Ni", "4h", 0, 0.2162, 0.5], ["Ni", "8l", 0, 0.2668, 0.1452], ["As", "8l", 0, 0.3405, 0.3336], ["P", "4g", 0, 0.3864, 0]], "relaxed_in": "r²SCAN", "starting_structure": "a calculated one, made by putting other elements into a structure from the Materials Project or the Crystallography Open Database and relaxing it with the learned potential PET-OMat"}, "values": {"filled_shells": {"Ni 3d": {"electrons_per_atom": 8.9, "centre_eV": -2.24, "lower_mark_eV": -4.1, "upper_mark_eV": -0.9}, "As 4s": {"electrons_per_atom": 1.7, "centre_eV": -11.64, "lower_mark_eV": -12.5, "upper_mark_eV": -7.6}, "As 4p": {"electrons_per_atom": 4.1, "centre_eV": -3.71, "lower_mark_eV": -5.6, "upper_mark_eV": -0.8}, "P 3p": {"electrons_per_atom": 3.9, "centre_eV": -4.81, "lower_mark_eV": -6.7, "upper_mark_eV": -1.7}}, "states_at_the_fermi_level_per_eV_per_atom": 0.6, "mean_states_per_eV_per_atom_in_ranges_from_the_fermi_level": {"−1.5 to 0 eV": 0.74, "−0.3 to 0 eV": 0.56, "0 to 0.3 eV": 0.57, "0 to 1.5 eV": 0.41}, "shares_at_the_fermi_level_percent": {"Ni 3d": 50, "As 4p": 24, "Sr 4d": 12, "P 3p": 7, "As 4s": 1, "the rest": 6}, "states_at_the_fermi_level_per_eV_per_atom_of_its_element": {"Sr 4d": 0.36, "Ni 3d": 0.76, "As 4s": 0.031, "As 4p": 0.54, "P 3p": 0.3}}, "ground_state": {"method": "r²SCAN", "program": "our DFT code", "energy_above_hull_meV_per_atom": 37, "magnetic_order": "none"}, "notes_on_the_results": {"notes": ["Within 1.5 eV of the Fermi level the density of states, per eV and atom and averaged over about 0.1 eV, is highest (1.14) at −0.95 eV. Within 1.5 eV of the Fermi level it is lowest (0.22) at +1.40 eV."]}, "run_times": {"this_property": ["Our DFT code, r²SCAN single point with density of states, 2 runs (15 atoms, 10×10×10 k-mesh, 18×18×18 k-mesh for the density of states): 3.0 to 4.0 min each on 16 vCPUs (AMD EPYC).", "Of these, the runs added for the analysis of the shells (methods run: r²SCAN) used 63 vCPU-minutes.", "Of these, the runs added for the analysis of the Fermi level (methods run: r²SCAN) used 48 vCPU-minutes.", "A calculation may also rest on runs that weren't added for it."]}}